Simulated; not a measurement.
{"formula": "Sr2CoMoO6", "space_group": "Fm-3m", "property": "orbital make-up of the electronic states", "method": {"name": "r²SCAN+U (U = 2.3 eV on Co and 2.7 eV on Mo), with Löwdin's projections of the states", "program": "our DFT code", "known_error": "In our tests on eleven compounds of Cr to Ni, VASP's U, which acts on other orbitals than our DFT code's, gave the d states 1 to 9 points more of the valence edge, in one made the lowest empty state another band's, and moved the d states' centre up by up to 0.4 eV and the anion's p down by up to 0.6 in the five where those were compared, while another choice of orbitals often changes a share by 10 to 60% of itself."}, "notes": ["Our DFT code projects the states on free atoms' orbitals, made orthogonal by Löwdin's method, and our own script averages over energy, so counts and shares are approximate.", "A shell's centre is the mean energy of the middle 80% of its filled states, over all its element's atoms, and its marks are the means around their 10% and 90% points. Its count includes its share of the bonds, so a formally empty shell has one too.", "What a shell has below the lowest energy that is counted, as in the 2s bands of N, O and F, is left out, so its count can be short.", "Energies are from the valence-band top, and states are counted down to −12 eV. A shell may have gaps between its marks, so its centre is a mean and needn't be a level. Weight in a distant band can pull a mark far out, and the centre too.", "The U lowers the filled states of the shell that it acts on and raises the empty ones, so these figures depend on its size.", "The shares of the highest filled and the lowest empty state are means over any states that are degenerate with them. Those within 0.3 eV can differ, since a flatter band nearby can outweigh that state.", "The rest of the states lies in shells that aren't named, such as most elements' outer s, or in no orbital, as between the atoms. Most metals' empty p shells aren't projected on, so their neighbours' counts and shares take in part of that weight.", "The empty d shell of Sr is projected on for the shares, and not for the counts.", "The d shell of Sr is wide enough to take in part of the neighbours' states, so its weight in the filled states can be too high.", "The remaining notes are on the crystal's structure and ground state.", "In our tests on oxides, the gap in r²SCAN with a U missed measured ones by 0.5 eV on average, and was about as often too wide as too narrow.", "r²SCAN+U can choose the wrong magnetic order, or give one to a crystal that really has none."], "caution": "The crystal's structure or ground state is in some doubt; see the notes after the results.", "structure": {"cell": {"a": 7.918}, "sites": [["Sr", "8c", 0.25, 0.25, 0.25], ["Co", "4a", 0, 0, 0], ["Mo", "4b", 0.5, 0.5, 0.5], ["O", "24e", 0.259, 0, 0]], "relaxed_in": "r²SCAN+U (U = 2.3 eV on Co and 2.7 eV on Mo)", "starting_structure": "a calculated one from the Materials Project"}, "values": {"filled_shells": {"Co 3d": {"electrons_per_atom": 7.1, "centre_eV": -2.63, "lower_mark_eV": -5.6, "upper_mark_eV": -0.2}, "Mo 4d": {"electrons_per_atom": 3.3, "centre_eV": -5.2, "lower_mark_eV": -6.3, "upper_mark_eV": -3.3}, "O 2p": {"electrons_per_atom": 5.1, "centre_eV": -3.12, "lower_mark_eV": -5.7, "upper_mark_eV": -1.1}}, "shares_within_0.3_eV_of_the_valence_band_top_percent": {"Co 3d": 67, "O 2p": 29, "Mo 4d": 2, "Sr 4d": 1, "the rest": 1}, "shares_within_0.3_eV_of_the_conduction_band_bottom_percent": {"Mo 4d": 55, "O 2p": 22, "Co 3d": 12, "Sr 4d": 6, "the rest": 5}, "shares_of_the_highest_filled_state_percent": {"Co 3d": 68, "O 2p": 30, "Sr 4d": 1, "the rest": 1}, "shares_of_the_lowest_empty_state_percent": {"Mo 4d": 49, "O 2p": 24, "Co 3d": 19, "Sr 4d": 3, "the rest": 5}}, "ground_state": {"method": "r²SCAN+U", "program": "our DFT code", "energy_above_hull_meV_per_atom": 9, "magnetic_order": "antiferromagnetic"}, "notes_on_the_results": {"notes": ["The remaining notes are on the crystal's structure and ground state.", "The crystal lies 9 meV per atom above another structure of this formula, one from the Materials Project in space group I4/m.", "The electrons with a U may settle in several states, and this is the lowest that a search found in this cell."]}, "run_times": {"this_property": ["Our DFT code, r²SCAN+U single point with density of states, 2 runs (20 atoms, 108 k-points, 864-point k-mesh for the density of states, spin-polarised): 59 s to 2.6 min each on 16 vCPUs (AMD EPYC).", "Of these, the runs added for the analysis of the shells used 42 vCPU-minutes.", "Of these, the runs added for the analysis of the band edges used 16 vCPU-minutes."]}}